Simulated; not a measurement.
{"series": "A molecule breaks one of a surface atom's bonds (the proton's relay: none; the surface: β-Si₃N₄(0001) with 6.0 NH₂ and 6.0 NH per nm²; the site: 1; the bond: to CF₃; the atom's end groups: (CF₃); the atom's bonds to the solid: 3)", "what_changes": "the etchant", "about": "These values are gathered from the members' own records, and the series may have further members that aren't given here. A pair of members is compared in the methods that have both. The methods disagree on it if two put it in opposite orders, each by more than any stated margin, and it's otherwise too close to tell if one is within that margin. Signs are counted likewise. A percentage is null where the mean size is within the margin. Agreement between methods doesn't show that they're right.", "quantities": [{"quantity": "the barrier from the lowest earlier minimum on the surface to the saddle, in eV", "methods_and_checks": [{"for": ["HCl", "HF"], "about": "Plane-wave PAW DFT on slabs in VASP 6.6.1, with no zero-point terms. A learned potential proposed the structures, r²SCAN+rVV10 converged them, and any other method is a single point on those. Where 17 saddles from the same search were set against experiments, mostly for small molecules on silicon and metals, r²SCAN+rVV10's energy from the gas was off by 0.38 eV on average (70% of their mean size), and too low in 16. Against seven measured activation energies of eliminations from silanes, halodisilanes and germanes in the gas, r²SCAN+rVV10 with zero-point terms was off by 0.18 eV on average (8%), and missed our mark on the changes between like reactions (0.28 eV off, or about 100% of their mean size). On those molecules ωB97M-V (7%) and CCSD(T) (5%) met our marks. The highest step of one atom's removal didn't predict the measured activation energies of eight whole etches of Si and SiO₂, and missed our mark. Three of those, all by halogens or their atoms, had a stage for which no path to a stable product was found, and the other five were off by 0.8 eV on average (about 80%). These checks, and any counts of repeated searches, are from calculations in our DFT code, another code. The quickest 26 of 28 steps that were searched afresh in both codes had the same sort of outcome, though in one a search found only a part of the path. Their r²SCAN+rVV10 barriers and other energies differed by a mean 0.018 eV (under 2%), and by at most 0.05 eV but for two reaction energies (0.13 and 0.28 eV), whose searches probably found different products. The other 2 weren't compared. RPBE has no dispersion term, so can put a state that dispersion binds, as it does a large adsorbed molecule, far too high. The methods' agreement is therefore also counted without it. A value “on a cluster” is a hybrid's on the slab, corrected to the named method on a cluster that is cut from it, and so isn't independent of that hybrid's."}, {"for": ["H₂O"], "about": "Plane-wave PAW DFT on slabs in VASP 6.6.1, with no zero-point terms. A learned potential proposed the structures, r²SCAN+rVV10 converged them, and any other method is a single point on those. Where 17 saddles from the same search were set against experiments, mostly for small molecules on silicon and metals, r²SCAN+rVV10's energy from the gas was off by 0.38 eV on average (70% of their mean size), and too low in 16. Against seven measured activation energies of eliminations from silanes, halodisilanes and germanes in the gas, r²SCAN+rVV10 with zero-point terms was off by 0.18 eV on average (8%), and missed our mark on the changes between like reactions (0.28 eV off, or about 100% of their mean size). On those molecules ωB97M-V (7%) and CCSD(T) (5%) met our marks. The highest step of one atom's removal didn't predict the measured activation energies of eight whole etches of Si and SiO₂, and missed our mark. Three of those, all by halogens or their atoms, had a stage for which no path to a stable product was found, and the other five were off by 0.8 eV on average (about 80%). These checks, and any counts of repeated searches, are from calculations in our DFT code, another code. The quickest 26 of 28 steps that were searched afresh in both codes had the same sort of outcome, though in one a search found only a part of the path. Their r²SCAN+rVV10 barriers and other energies differed by a mean 0.018 eV (under 2%), and by at most 0.05 eV but for two reaction energies (0.13 and 0.28 eV), whose searches probably found different products. The other 2 weren't compared. RPBE has no dispersion term, so can put a state that dispersion binds, as it does a large adsorbed molecule, far too high. The methods' agreement is therefore also counted without it."}], "members": [{"member": "HCl", "note": "Its own record lists a doubt. In its adsorbed complex a proton is shared or has passed to a base.", "r²SCAN+rVV10": 2.99, "CCSD(T) on a cluster": 3.32, "HSE06-D3(BJ)": 3.15, "rev-vdW-DF2": 2.82, "RPBE": 2.69, "ωB97M-V on a cluster": 3.24}, {"member": "HF", "note": "Its own record lists a doubt.", "r²SCAN+rVV10": 2.7, "CCSD(T) on a cluster": 2.92, "HSE06-D3(BJ)": 2.75, "rev-vdW-DF2": 2.48, "RPBE": 2.24, "ωB97M-V on a cluster": 2.74}, {"member": "H₂O", "note": "No path was found."}], "agreement": {"margin": 0.03, "all methods but CCSD(T) on a cluster and RPBE and ωB97M-V on a cluster": {"on_each_member's_sign": {"agree": 2, "disagree": 0}, "on_each_pair's_order": {"agree": 1, "disagree": 0}}, "all methods": {"on_each_member's_sign": {"agree": 2, "disagree": 0}, "on_each_pair's_order": {"agree": 1, "disagree": 0}}, "HSE06-D3(BJ) against r²SCAN+rVV10": {"on_each_member's_sign": {"agree": 2, "disagree": 0}, "on_each_pair's_order": {"agree": 1, "disagree": 0}, "mean_difference": 0.105, "mean_absolute_difference_as_percent_of_the_mean_size": 3.7, "mean_absolute_difference_in_changes_between_members_as_percent_of_their_mean_size": 37.9}, "rev-vdW-DF2 against r²SCAN+rVV10": {"on_each_member's_sign": {"agree": 2, "disagree": 0}, "on_each_pair's_order": {"agree": 1, "disagree": 0}, "mean_difference": -0.195, "mean_absolute_difference_as_percent_of_the_mean_size": 6.9, "mean_absolute_difference_in_changes_between_members_as_percent_of_their_mean_size": 17.2}, "CCSD(T) on a cluster against r²SCAN+rVV10": {"on_each_member's_sign": {"agree": 2, "disagree": 0}, "on_each_pair's_order": {"agree": 1, "disagree": 0}, "mean_difference": 0.275, "mean_absolute_difference_as_percent_of_the_mean_size": 9.7, "mean_absolute_difference_in_changes_between_members_as_percent_of_their_mean_size": 37.9}, "RPBE against r²SCAN+rVV10": {"on_each_member's_sign": {"agree": 2, "disagree": 0}, "on_each_pair's_order": {"agree": 1, "disagree": 0}, "mean_difference": -0.38, "mean_absolute_difference_as_percent_of_the_mean_size": 13.4, "mean_absolute_difference_in_changes_between_members_as_percent_of_their_mean_size": 55.2}, "ωB97M-V on a cluster against r²SCAN+rVV10": {"on_each_member's_sign": {"agree": 2, "disagree": 0}, "on_each_pair's_order": {"agree": 1, "disagree": 0}, "mean_difference": 0.145, "mean_absolute_difference_as_percent_of_the_mean_size": 5.1, "mean_absolute_difference_in_changes_between_members_as_percent_of_their_mean_size": 72.4}}}, {"quantity": "the largest rise on the whole way from the reactants to the products, any desorption included, in eV", "methods_and_checks": [{"for": ["HCl", "HF"], "about": "Plane-wave PAW DFT on slabs in VASP 6.6.1, with no zero-point terms. A learned potential proposed the structures, r²SCAN+rVV10 converged them, and any other method is a single point on those. Where 17 saddles from the same search were set against experiments, mostly for small molecules on silicon and metals, r²SCAN+rVV10's energy from the gas was off by 0.38 eV on average (70% of their mean size), and too low in 16. Against seven measured activation energies of eliminations from silanes, halodisilanes and germanes in the gas, r²SCAN+rVV10 with zero-point terms was off by 0.18 eV on average (8%), and missed our mark on the changes between like reactions (0.28 eV off, or about 100% of their mean size). On those molecules ωB97M-V (7%) and CCSD(T) (5%) met our marks. The highest step of one atom's removal didn't predict the measured activation energies of eight whole etches of Si and SiO₂, and missed our mark. Three of those, all by halogens or their atoms, had a stage for which no path to a stable product was found, and the other five were off by 0.8 eV on average (about 80%). These checks, and any counts of repeated searches, are from calculations in our DFT code, another code. The quickest 26 of 28 steps that were searched afresh in both codes had the same sort of outcome, though in one a search found only a part of the path. Their r²SCAN+rVV10 barriers and other energies differed by a mean 0.018 eV (under 2%), and by at most 0.05 eV but for two reaction energies (0.13 and 0.28 eV), whose searches probably found different products. The other 2 weren't compared. RPBE has no dispersion term, so can put a state that dispersion binds, as it does a large adsorbed molecule, far too high. The methods' agreement is therefore also counted without it. A value “on a cluster” is a hybrid's on the slab, corrected to the named method on a cluster that is cut from it, and so isn't independent of that hybrid's."}, {"for": ["H₂O"], "about": "Plane-wave PAW DFT on slabs in VASP 6.6.1, with no zero-point terms. A learned potential proposed the structures, r²SCAN+rVV10 converged them, and any other method is a single point on those. Where 17 saddles from the same search were set against experiments, mostly for small molecules on silicon and metals, r²SCAN+rVV10's energy from the gas was off by 0.38 eV on average (70% of their mean size), and too low in 16. Against seven measured activation energies of eliminations from silanes, halodisilanes and germanes in the gas, r²SCAN+rVV10 with zero-point terms was off by 0.18 eV on average (8%), and missed our mark on the changes between like reactions (0.28 eV off, or about 100% of their mean size). On those molecules ωB97M-V (7%) and CCSD(T) (5%) met our marks. The highest step of one atom's removal didn't predict the measured activation energies of eight whole etches of Si and SiO₂, and missed our mark. Three of those, all by halogens or their atoms, had a stage for which no path to a stable product was found, and the other five were off by 0.8 eV on average (about 80%). These checks, and any counts of repeated searches, are from calculations in our DFT code, another code. The quickest 26 of 28 steps that were searched afresh in both codes had the same sort of outcome, though in one a search found only a part of the path. Their r²SCAN+rVV10 barriers and other energies differed by a mean 0.018 eV (under 2%), and by at most 0.05 eV but for two reaction energies (0.13 and 0.28 eV), whose searches probably found different products. The other 2 weren't compared. RPBE has no dispersion term, so can put a state that dispersion binds, as it does a large adsorbed molecule, far too high. The methods' agreement is therefore also counted without it."}], "members": [{"member": "HCl", "note": "Its own record lists a doubt. In its adsorbed complex a proton is shared or has passed to a base.", "r²SCAN+rVV10": 2.99, "CCSD(T) on a cluster": 3.32, "HSE06-D3(BJ)": 3.15, "rev-vdW-DF2": 2.82, "RPBE": 2.69, "ωB97M-V on a cluster": 3.24}, {"member": "HF", "note": "Its own record lists a doubt.", "r²SCAN+rVV10": 2.7, "CCSD(T) on a cluster": 2.92, "HSE06-D3(BJ)": 2.75, "rev-vdW-DF2": 2.48, "RPBE": 2.24, "ωB97M-V on a cluster": 2.74}, {"member": "H₂O", "note": "No path was found."}], "agreement": {"margin": 0.03, "all methods but CCSD(T) on a cluster and RPBE and ωB97M-V on a cluster": {"on_each_member's_sign": {"agree": 2, "disagree": 0}, "on_each_pair's_order": {"agree": 1, "disagree": 0}}, "all methods": {"on_each_member's_sign": {"agree": 2, "disagree": 0}, "on_each_pair's_order": {"agree": 1, "disagree": 0}}, "HSE06-D3(BJ) against r²SCAN+rVV10": {"on_each_member's_sign": {"agree": 2, "disagree": 0}, "on_each_pair's_order": {"agree": 1, "disagree": 0}, "mean_difference": 0.105, "mean_absolute_difference_as_percent_of_the_mean_size": 3.7, "mean_absolute_difference_in_changes_between_members_as_percent_of_their_mean_size": 37.9}, "rev-vdW-DF2 against r²SCAN+rVV10": {"on_each_member's_sign": {"agree": 2, "disagree": 0}, "on_each_pair's_order": {"agree": 1, "disagree": 0}, "mean_difference": -0.195, "mean_absolute_difference_as_percent_of_the_mean_size": 6.9, "mean_absolute_difference_in_changes_between_members_as_percent_of_their_mean_size": 17.2}, "CCSD(T) on a cluster against r²SCAN+rVV10": {"on_each_member's_sign": {"agree": 2, "disagree": 0}, "on_each_pair's_order": {"agree": 1, "disagree": 0}, "mean_difference": 0.275, "mean_absolute_difference_as_percent_of_the_mean_size": 9.7, "mean_absolute_difference_in_changes_between_members_as_percent_of_their_mean_size": 37.9}, "RPBE against r²SCAN+rVV10": {"on_each_member's_sign": {"agree": 2, "disagree": 0}, "on_each_pair's_order": {"agree": 1, "disagree": 0}, "mean_difference": -0.38, "mean_absolute_difference_as_percent_of_the_mean_size": 13.4, "mean_absolute_difference_in_changes_between_members_as_percent_of_their_mean_size": 55.2}, "ωB97M-V on a cluster against r²SCAN+rVV10": {"on_each_member's_sign": {"agree": 2, "disagree": 0}, "on_each_pair's_order": {"agree": 1, "disagree": 0}, "mean_difference": 0.145, "mean_absolute_difference_as_percent_of_the_mean_size": 5.1, "mean_absolute_difference_in_changes_between_members_as_percent_of_their_mean_size": 72.4}}}, {"quantity": "the saddle's energy from the gas, in eV", "methods_and_checks": [{"for": ["HCl", "HF"], "about": "Plane-wave PAW DFT on slabs in VASP 6.6.1, with no zero-point terms. A learned potential proposed the structures, r²SCAN+rVV10 converged them, and any other method is a single point on those. Where 17 saddles from the same search were set against experiments, mostly for small molecules on silicon and metals, r²SCAN+rVV10's energy from the gas was off by 0.38 eV on average (70% of their mean size), and too low in 16. Against seven measured activation energies of eliminations from silanes, halodisilanes and germanes in the gas, r²SCAN+rVV10 with zero-point terms was off by 0.18 eV on average (8%), and missed our mark on the changes between like reactions (0.28 eV off, or about 100% of their mean size). On those molecules ωB97M-V (7%) and CCSD(T) (5%) met our marks. The highest step of one atom's removal didn't predict the measured activation energies of eight whole etches of Si and SiO₂, and missed our mark. Three of those, all by halogens or their atoms, had a stage for which no path to a stable product was found, and the other five were off by 0.8 eV on average (about 80%). These checks, and any counts of repeated searches, are from calculations in our DFT code, another code. The quickest 26 of 28 steps that were searched afresh in both codes had the same sort of outcome, though in one a search found only a part of the path. Their r²SCAN+rVV10 barriers and other energies differed by a mean 0.018 eV (under 2%), and by at most 0.05 eV but for two reaction energies (0.13 and 0.28 eV), whose searches probably found different products. The other 2 weren't compared. RPBE has no dispersion term, so can put a state that dispersion binds, as it does a large adsorbed molecule, far too high. The methods' agreement is therefore also counted without it. A value “on a cluster” is a hybrid's on the slab, corrected to the named method on a cluster that is cut from it, and so isn't independent of that hybrid's."}, {"for": ["H₂O"], "about": "Plane-wave PAW DFT on slabs in VASP 6.6.1, with no zero-point terms. A learned potential proposed the structures, r²SCAN+rVV10 converged them, and any other method is a single point on those. Where 17 saddles from the same search were set against experiments, mostly for small molecules on silicon and metals, r²SCAN+rVV10's energy from the gas was off by 0.38 eV on average (70% of their mean size), and too low in 16. Against seven measured activation energies of eliminations from silanes, halodisilanes and germanes in the gas, r²SCAN+rVV10 with zero-point terms was off by 0.18 eV on average (8%), and missed our mark on the changes between like reactions (0.28 eV off, or about 100% of their mean size). On those molecules ωB97M-V (7%) and CCSD(T) (5%) met our marks. The highest step of one atom's removal didn't predict the measured activation energies of eight whole etches of Si and SiO₂, and missed our mark. Three of those, all by halogens or their atoms, had a stage for which no path to a stable product was found, and the other five were off by 0.8 eV on average (about 80%). These checks, and any counts of repeated searches, are from calculations in our DFT code, another code. The quickest 26 of 28 steps that were searched afresh in both codes had the same sort of outcome, though in one a search found only a part of the path. Their r²SCAN+rVV10 barriers and other energies differed by a mean 0.018 eV (under 2%), and by at most 0.05 eV but for two reaction energies (0.13 and 0.28 eV), whose searches probably found different products. The other 2 weren't compared. RPBE has no dispersion term, so can put a state that dispersion binds, as it does a large adsorbed molecule, far too high. The methods' agreement is therefore also counted without it."}], "members": [{"member": "HCl", "note": "Its own record lists a doubt. In its adsorbed complex a proton is shared or has passed to a base.", "r²SCAN+rVV10": 1.89, "CCSD(T) on a cluster": 2.39, "HSE06-D3(BJ)": 2.06, "rev-vdW-DF2": 1.84, "RPBE": 2.25, "ωB97M-V on a cluster": 2.25}, {"member": "HF", "note": "Its own record lists a doubt.", "r²SCAN+rVV10": 1.93, "CCSD(T) on a cluster": 2.42, "HSE06-D3(BJ)": 2.11, "rev-vdW-DF2": 1.79, "RPBE": 1.91, "ωB97M-V on a cluster": 2.19}, {"member": "H₂O", "note": "No path was found."}], "agreement": {"margin": 0.03, "all methods but CCSD(T) on a cluster and RPBE and ωB97M-V on a cluster": {"on_each_member's_sign": {"agree": 2, "disagree": 0}, "on_each_pair's_order": {"agree": 0, "disagree": 1}}, "all methods": {"on_each_member's_sign": {"agree": 2, "disagree": 0}, "on_each_pair's_order": {"agree": 0, "disagree": 1}}, "HSE06-D3(BJ) against r²SCAN+rVV10": {"on_each_member's_sign": {"agree": 2, "disagree": 0}, "on_each_pair's_order": {"agree": 1, "disagree": 0}, "mean_difference": 0.175, "mean_absolute_difference_as_percent_of_the_mean_size": 9.2, "mean_absolute_difference_in_changes_between_members_as_percent_of_their_mean_size": 25.0}, "rev-vdW-DF2 against r²SCAN+rVV10": {"on_each_member's_sign": {"agree": 2, "disagree": 0}, "on_each_pair's_order": {"agree": 0, "disagree": 1}, "mean_difference": -0.095, "mean_absolute_difference_as_percent_of_the_mean_size": 5.0, "mean_absolute_difference_in_changes_between_members_as_percent_of_their_mean_size": 225.0}, "CCSD(T) on a cluster against r²SCAN+rVV10": {"on_each_member's_sign": {"agree": 2, "disagree": 0}, "on_each_pair's_order": {"agree": 0, "disagree": 0, "too_close_to_tell": 1}, "mean_difference": 0.495, "mean_absolute_difference_as_percent_of_the_mean_size": 25.9, "mean_absolute_difference_in_changes_between_members_as_percent_of_their_mean_size": 25.0}, "RPBE against r²SCAN+rVV10": {"on_each_member's_sign": {"agree": 2, "disagree": 0}, "on_each_pair's_order": {"agree": 0, "disagree": 1}, "mean_difference": 0.17, "mean_absolute_difference_as_percent_of_the_mean_size": 9.9, "mean_absolute_difference_in_changes_between_members_as_percent_of_their_mean_size": 950.0}, "ωB97M-V on a cluster against r²SCAN+rVV10": {"on_each_member's_sign": {"agree": 2, "disagree": 0}, "on_each_pair's_order": {"agree": 0, "disagree": 1}, "mean_difference": 0.31, "mean_absolute_difference_as_percent_of_the_mean_size": 16.2, "mean_absolute_difference_in_changes_between_members_as_percent_of_their_mean_size": 250.0}}}, {"quantity": "the adsorption energy, in eV", "methods_and_checks": [{"for": ["HCl", "HF"], "about": "Plane-wave PAW DFT on slabs in VASP 6.6.1, with no zero-point terms. A learned potential proposed the structures, r²SCAN+rVV10 converged them, and any other method is a single point on those. Where 17 saddles from the same search were set against experiments, mostly for small molecules on silicon and metals, r²SCAN+rVV10's energy from the gas was off by 0.38 eV on average (70% of their mean size), and too low in 16. Against seven measured activation energies of eliminations from silanes, halodisilanes and germanes in the gas, r²SCAN+rVV10 with zero-point terms was off by 0.18 eV on average (8%), and missed our mark on the changes between like reactions (0.28 eV off, or about 100% of their mean size). On those molecules ωB97M-V (7%) and CCSD(T) (5%) met our marks. The highest step of one atom's removal didn't predict the measured activation energies of eight whole etches of Si and SiO₂, and missed our mark. Three of those, all by halogens or their atoms, had a stage for which no path to a stable product was found, and the other five were off by 0.8 eV on average (about 80%). These checks, and any counts of repeated searches, are from calculations in our DFT code, another code. The quickest 26 of 28 steps that were searched afresh in both codes had the same sort of outcome, though in one a search found only a part of the path. Their r²SCAN+rVV10 barriers and other energies differed by a mean 0.018 eV (under 2%), and by at most 0.05 eV but for two reaction energies (0.13 and 0.28 eV), whose searches probably found different products. The other 2 weren't compared. RPBE has no dispersion term, so can put a state that dispersion binds, as it does a large adsorbed molecule, far too high. The methods' agreement is therefore also counted without it. A value “on a cluster” is a hybrid's on the slab, corrected to the named method on a cluster that is cut from it, and so isn't independent of that hybrid's."}, {"for": ["H₂O"], "about": "Plane-wave PAW DFT on slabs in VASP 6.6.1, with no zero-point terms. A learned potential proposed the structures, r²SCAN+rVV10 converged them, and any other method is a single point on those. Where 17 saddles from the same search were set against experiments, mostly for small molecules on silicon and metals, r²SCAN+rVV10's energy from the gas was off by 0.38 eV on average (70% of their mean size), and too low in 16. Against seven measured activation energies of eliminations from silanes, halodisilanes and germanes in the gas, r²SCAN+rVV10 with zero-point terms was off by 0.18 eV on average (8%), and missed our mark on the changes between like reactions (0.28 eV off, or about 100% of their mean size). On those molecules ωB97M-V (7%) and CCSD(T) (5%) met our marks. The highest step of one atom's removal didn't predict the measured activation energies of eight whole etches of Si and SiO₂, and missed our mark. Three of those, all by halogens or their atoms, had a stage for which no path to a stable product was found, and the other five were off by 0.8 eV on average (about 80%). These checks, and any counts of repeated searches, are from calculations in our DFT code, another code. The quickest 26 of 28 steps that were searched afresh in both codes had the same sort of outcome, though in one a search found only a part of the path. Their r²SCAN+rVV10 barriers and other energies differed by a mean 0.018 eV (under 2%), and by at most 0.05 eV but for two reaction energies (0.13 and 0.28 eV), whose searches probably found different products. The other 2 weren't compared. RPBE has no dispersion term, so can put a state that dispersion binds, as it does a large adsorbed molecule, far too high. The methods' agreement is therefore also counted without it."}], "members": [{"member": "HCl", "note": "Its own record lists a doubt. In its adsorbed complex a proton is shared or has passed to a base.", "r²SCAN+rVV10": -1.1, "CCSD(T) on a cluster": -0.93, "HSE06-D3(BJ)": -1.1, "rev-vdW-DF2": -0.99, "RPBE": -0.44, "ωB97M-V on a cluster": -0.99}, {"member": "HF", "note": "Its own record lists a doubt.", "r²SCAN+rVV10": -0.77, "CCSD(T) on a cluster": -0.5, "HSE06-D3(BJ)": -0.64, "rev-vdW-DF2": -0.68, "RPBE": -0.32, "ωB97M-V on a cluster": -0.55}, {"member": "H₂O", "note": "Its own record lists a doubt.", "r²SCAN+rVV10": -0.54, "HSE06-D3(BJ)": -0.47, "rev-vdW-DF2": -0.45, "RPBE": -0.04}], "agreement": {"margin": 0.03, "all methods but CCSD(T) on a cluster and RPBE and ωB97M-V on a cluster": {"on_each_member's_sign": {"agree": 3, "disagree": 0}, "on_each_pair's_order": {"agree": 3, "disagree": 0}}, "all methods": {"on_each_member's_sign": {"agree": 3, "disagree": 0}, "on_each_pair's_order": {"agree": 3, "disagree": 0}}, "HSE06-D3(BJ) against r²SCAN+rVV10": {"on_each_member's_sign": {"agree": 3, "disagree": 0}, "on_each_pair's_order": {"agree": 3, "disagree": 0}, "mean_difference": 0.0667, "mean_absolute_difference_as_percent_of_the_mean_size": 8.3, "mean_absolute_difference_in_changes_between_members_as_percent_of_their_mean_size": 23.2}, "rev-vdW-DF2 against r²SCAN+rVV10": {"on_each_member's_sign": {"agree": 3, "disagree": 0}, "on_each_pair's_order": {"agree": 3, "disagree": 0}, "mean_difference": 0.0967, "mean_absolute_difference_as_percent_of_the_mean_size": 12.0, "mean_absolute_difference_in_changes_between_members_as_percent_of_their_mean_size": 3.6}, "RPBE against r²SCAN+rVV10": {"on_each_member's_sign": {"agree": 3, "disagree": 0}, "on_each_pair's_order": {"agree": 3, "disagree": 0}, "mean_difference": 0.537, "mean_absolute_difference_as_percent_of_the_mean_size": 66.8, "mean_absolute_difference_in_changes_between_members_as_percent_of_their_mean_size": 37.5}, "CCSD(T) on a cluster against r²SCAN+rVV10": {"on_each_member's_sign": {"agree": 2, "disagree": 0}, "on_each_pair's_order": {"agree": 1, "disagree": 0}, "mean_difference": 0.22, "mean_absolute_difference_as_percent_of_the_mean_size": 23.5, "mean_absolute_difference_in_changes_between_members_as_percent_of_their_mean_size": 30.3}, "ωB97M-V on a cluster against r²SCAN+rVV10": {"on_each_member's_sign": {"agree": 2, "disagree": 0}, "on_each_pair's_order": {"agree": 1, "disagree": 0}, "mean_difference": 0.165, "mean_absolute_difference_as_percent_of_the_mean_size": 17.6, "mean_absolute_difference_in_changes_between_members_as_percent_of_their_mean_size": 33.3}}}, {"quantity": "the reaction energy, in eV", "methods_and_checks": [{"for": ["HCl", "HF"], "about": "Plane-wave PAW DFT on slabs in VASP 6.6.1, with no zero-point terms. A learned potential proposed the structures, r²SCAN+rVV10 converged them, and any other method is a single point on those. Where 17 saddles from the same search were set against experiments, mostly for small molecules on silicon and metals, r²SCAN+rVV10's energy from the gas was off by 0.38 eV on average (70% of their mean size), and too low in 16. Against seven measured activation energies of eliminations from silanes, halodisilanes and germanes in the gas, r²SCAN+rVV10 with zero-point terms was off by 0.18 eV on average (8%), and missed our mark on the changes between like reactions (0.28 eV off, or about 100% of their mean size). On those molecules ωB97M-V (7%) and CCSD(T) (5%) met our marks. The highest step of one atom's removal didn't predict the measured activation energies of eight whole etches of Si and SiO₂, and missed our mark. Three of those, all by halogens or their atoms, had a stage for which no path to a stable product was found, and the other five were off by 0.8 eV on average (about 80%). These checks, and any counts of repeated searches, are from calculations in our DFT code, another code. The quickest 26 of 28 steps that were searched afresh in both codes had the same sort of outcome, though in one a search found only a part of the path. Their r²SCAN+rVV10 barriers and other energies differed by a mean 0.018 eV (under 2%), and by at most 0.05 eV but for two reaction energies (0.13 and 0.28 eV), whose searches probably found different products. The other 2 weren't compared. RPBE has no dispersion term, so can put a state that dispersion binds, as it does a large adsorbed molecule, far too high. The methods' agreement is therefore also counted without it. A value “on a cluster” is a hybrid's on the slab, corrected to the named method on a cluster that is cut from it, and so isn't independent of that hybrid's."}, {"for": ["H₂O"], "about": "Plane-wave PAW DFT on slabs in VASP 6.6.1, with no zero-point terms. A learned potential proposed the structures, r²SCAN+rVV10 converged them, and any other method is a single point on those. Where 17 saddles from the same search were set against experiments, mostly for small molecules on silicon and metals, r²SCAN+rVV10's energy from the gas was off by 0.38 eV on average (70% of their mean size), and too low in 16. Against seven measured activation energies of eliminations from silanes, halodisilanes and germanes in the gas, r²SCAN+rVV10 with zero-point terms was off by 0.18 eV on average (8%), and missed our mark on the changes between like reactions (0.28 eV off, or about 100% of their mean size). On those molecules ωB97M-V (7%) and CCSD(T) (5%) met our marks. The highest step of one atom's removal didn't predict the measured activation energies of eight whole etches of Si and SiO₂, and missed our mark. Three of those, all by halogens or their atoms, had a stage for which no path to a stable product was found, and the other five were off by 0.8 eV on average (about 80%). These checks, and any counts of repeated searches, are from calculations in our DFT code, another code. The quickest 26 of 28 steps that were searched afresh in both codes had the same sort of outcome, though in one a search found only a part of the path. Their r²SCAN+rVV10 barriers and other energies differed by a mean 0.018 eV (under 2%), and by at most 0.05 eV but for two reaction energies (0.13 and 0.28 eV), whose searches probably found different products. The other 2 weren't compared. RPBE has no dispersion term, so can put a state that dispersion binds, as it does a large adsorbed molecule, far too high. The methods' agreement is therefore also counted without it."}], "members": [{"member": "HCl", "note": "Its own record lists a doubt. In its adsorbed complex a proton is shared or has passed to a base.", "r²SCAN+rVV10": -1.16, "CCSD(T) on a cluster": -1.32, "HSE06-D3(BJ)": -1.35, "rev-vdW-DF2": -1.15, "RPBE": -1.37, "ωB97M-V on a cluster": -1.28}, {"member": "HF", "note": "Its own record lists a doubt.", "r²SCAN+rVV10": -1.75, "CCSD(T) on a cluster": -1.86, "HSE06-D3(BJ)": -1.77, "rev-vdW-DF2": -1.65, "RPBE": -2.05, "ωB97M-V on a cluster": -1.78}, {"member": "H₂O", "note": "Its own record lists a doubt.", "r²SCAN+rVV10": -1.47, "HSE06-D3(BJ)": -1.56, "rev-vdW-DF2": -1.42, "RPBE": -1.67}], "agreement": {"margin": 0.03, "all methods but CCSD(T) on a cluster and RPBE and ωB97M-V on a cluster": {"on_each_member's_sign": {"agree": 3, "disagree": 0}, "on_each_pair's_order": {"agree": 3, "disagree": 0}}, "all methods": {"on_each_member's_sign": {"agree": 3, "disagree": 0}, "on_each_pair's_order": {"agree": 3, "disagree": 0}}, "HSE06-D3(BJ) against r²SCAN+rVV10": {"on_each_member's_sign": {"agree": 3, "disagree": 0}, "on_each_pair's_order": {"agree": 3, "disagree": 0}, "mean_difference": -0.1, "mean_absolute_difference_as_percent_of_the_mean_size": 6.8, "mean_absolute_difference_in_changes_between_members_as_percent_of_their_mean_size": 28.8}, "rev-vdW-DF2 against r²SCAN+rVV10": {"on_each_member's_sign": {"agree": 3, "disagree": 0}, "on_each_pair's_order": {"agree": 3, "disagree": 0}, "mean_difference": 0.0533, "mean_absolute_difference_as_percent_of_the_mean_size": 3.7, "mean_absolute_difference_in_changes_between_members_as_percent_of_their_mean_size": 15.3}, "RPBE against r²SCAN+rVV10": {"on_each_member's_sign": {"agree": 3, "disagree": 0}, "on_each_pair's_order": {"agree": 3, "disagree": 0}, "mean_difference": -0.237, "mean_absolute_difference_as_percent_of_the_mean_size": 16.2, "mean_absolute_difference_in_changes_between_members_as_percent_of_their_mean_size": 16.9}, "CCSD(T) on a cluster against r²SCAN+rVV10": {"on_each_member's_sign": {"agree": 2, "disagree": 0}, "on_each_pair's_order": {"agree": 1, "disagree": 0}, "mean_difference": -0.135, "mean_absolute_difference_as_percent_of_the_mean_size": 9.3, "mean_absolute_difference_in_changes_between_members_as_percent_of_their_mean_size": 8.5}, "ωB97M-V on a cluster against r²SCAN+rVV10": {"on_each_member's_sign": {"agree": 2, "disagree": 0}, "on_each_pair's_order": {"agree": 1, "disagree": 0}, "mean_difference": -0.075, "mean_absolute_difference_as_percent_of_the_mean_size": 5.2, "mean_absolute_difference_in_changes_between_members_as_percent_of_their_mean_size": 15.3}}}]}